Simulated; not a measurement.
{"formula": "SrCuPuS3", "space_group": "Cmcm", "property": "electric field gradients and quadrupole couplings", "method": {"name": "r²SCAN", "program": "dft", "known_error": "In our tests on 74 crystals, none a known magnet or with a U, 83 quadrupole couplings lay typically 10% from the measured ones, but small ones can be far off, and in four salts with nearly degenerate d orbitals Fe's Mössbauer splittings were mostly 1.6 to 3 times too large."}, "notes": ["The gradients are for atoms at rest. Vzz is the tensor's principal value of largest size. A coupling is the size of eQVzz/h, for the isotope's tabulated quadrupole moment Q (Stone, IAEA, INDC(NDS)-0833, 2021). A site's number counts its element's sites in the structure's order.", "Spin–orbit coupling is left out, which can move the gradients at and beside Pu. In our tests it moved some heavy elements' by next to nothing, and Bi's in Bi₂Se₃ by over half.", "The gradients are those of the magnetic state, whose order, uneven filling of the orbitals or slight distortion can give a site a gradient or an asymmetry that the structure's symmetry forbids. Where it makes a site's atoms differ, the largest is given. An NQR line leaves out the hyperfine field of that order, which would split it.", "The remaining notes are on the crystal's structure and ground state.", "A partly filled 5f shell has several states in r²SCAN, and a calculation can end in one that is up to 0.1 eV per atom above the lowest, with another gap and another ranking of the magnetic orders.", "r²SCAN puts the filled 5f levels of plutonium too high and the empty ones too low, so the real gap may be much wider than r²SCAN's.", "r²SCAN can choose the wrong magnetic order, or give one to a crystal that really has none."], "caution": "Some of these results are doubtful; see the notes after them.", "values": {"sites": {"Sr": {"Vzz_1e21_V_per_m2": 2.78, "asymmetry": 0.95, "isotope": "87Sr", "quadrupole_coupling_size_MHz": 20.5, "highest_NQR_line_MHz": 3.15}, "Cu": {"Vzz_1e21_V_per_m2": -1.38, "asymmetry": 0.71, "Vzz_axis": "along c", "isotope": "63Cu", "quadrupole_coupling_size_MHz": 7.35, "highest_NQR_line_MHz": 3.97}, "Pu": {"Vzz_1e21_V_per_m2": null}, "S1": {"Vzz_1e21_V_per_m2": 5.35, "asymmetry": 0.96, "isotope": "33S", "quadrupole_coupling_size_MHz": 8.99, "highest_NQR_line_MHz": 5.13}, "S2": {"Vzz_1e21_V_per_m2": 4.35, "asymmetry": 0.08, "isotope": "33S", "quadrupole_coupling_size_MHz": 7.3, "highest_NQR_line_MHz": 3.66}}}, "structure": {"cell": {"a": 3.984, "b": 12.991, "c": 10.497}, "sites": [["Sr", "4c", 0, 0.251, 0.25], ["Cu", "4c", 0, 0.5277, 0.25], ["Pu", "4a", 0, 0, 0], ["S", "4c", 0, 0.9239, 0.25], ["S", "8f", 0, 0.3628, 0.5759]], "relaxed_in": "r²SCAN", "starting_structure": "a calculated one from the Alexandria database"}, "ground_state": {"method": "r²SCAN", "program": "dft", "energy_above_hull_meV_per_atom": 0, "magnetic_order": "ferromagnetic", "kind_of_order_is_decided_in_this_method": false}, "notes_on_the_results": {"notes": ["In 10²¹ V/m², Vzz comes out as +13.1 (asymmetry 0.04) at Pu. That isn't given as a value, since the f shell may be partly filled, and this calculation can't be relied on for which of its orbitals are filled.", "By Löwdin's projections, Cu's d orbitals hold 9.75 electrons, and dxy + dx²−y² − (dxz + dyz)/2 − dz² is +0.03, with z along the axis of Vzz. These counts move charge from anions to cations, so they compare only between sites with like neighbours, and to about 0.03 electron. A positive imbalance makes Vzz more positive, but uneven p orbitals, which aren't counted, often outweigh it.", "Where the asymmetry is near 1, Vzz's sign and axis say little.", "The remaining notes are on the crystal's structure and ground state.", "The ground state's moments on plutonium are the spins alone, without the orbital moments that spin–orbit coupling brings. The real moments on plutonium, and their order, may be quite different, or they may vanish.", "The magnetic order is undecided, since the lowest states are too close to rank with confidence.", "The gap depends on the order: in r²SCAN and on the same k-points, another state, with opposed spins and no net moment, has a gap that is 0.05 eV wider."]}, "run_times": {"this_property": ["r²SCAN single point with electric field gradients (12 atoms, 180 k-points, spin-polarised): 59 s on 16 vCPUs (Intel Xeon).", "r²SCAN single point (12 atoms, 180 k-points, spin-polarised): 80 s on 16 vCPUs (Intel Xeon).", "Together these used 37 vCPU-minutes."]}}